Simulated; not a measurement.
{"formula": "Ag4MgF6", "space_group": "P4/mnc", "property": "large polarons", "method": {"name": "r²SCAN, by Fröhlich's model and Feynman's solution of it, from the band masses, the Born charges and the vibrations at Γ", "program": "dft", "known_error": "In our tests on six simple semiconductors and halides, the electrons' coupling lay within 20% of the value that follows from measurements in five (listed by Devreese, arXiv:cond-mat/0004497) and was half of it in CuCl (whose measured phonon we took from memory), and holes, edges of d or f bands and compounds of Pb, Bi or Po weren't tested."}, "notes": ["Masses are in electron masses, at the polar phonons' energy from each band edge, and α is the Fröhlich coupling. The model leaves out short-range forces, which can trap a carrier whatever its α.", "The remaining notes are on the crystal's structure and ground state.", "r²SCAN puts Cu's and Ag's filled d levels too high, so such a compound's gap is typically 1 to 2 eV too narrow, and can close."], "caution": "Some of these results are doubtful; see the notes after them.", "values": {"electron_frohlich_coupling": null, "electron_polaron_binding_meV": null, "electron_polaron_mass_m_e": null, "hole_frohlich_coupling": null, "hole_polaron_binding_meV": null, "hole_polaron_mass_m_e": null, "mean_longitudinal_polar_phonon_meV": null}, "structure": {"cell": {"a": 6.533, "c": 7.156}, "sites": [["Ag", "8g", 0.1512, 0.6512, 0.25], ["Mg", "2a", 0, 0, 0], ["F", "4e", 0, 0, 0.2719], ["F", "8h", 0.0978, 0.2887, 0]], "relaxed_in": "r²SCAN", "starting_structure": "a calculated one from the Alexandria database"}, "ground_state": {"method": "r²SCAN", "program": "dft", "energy_above_hull_meV_per_atom": 75, "magnetic_order": "none"}, "notes_on_the_results": {"notes": ["A vibration at Γ is imaginary, at 31i cm⁻¹, so the crystal would distort. That vibration's kinetic energy is 93% Ag.", "ε∞ is 3.20. What follows is for the undistorted crystal, and leaves out any vibration that stays imaginary with the long wave's own field. By the others, 1/ε∞ − 1/ε₀, as a mean over directions, is 0.216. The longitudinal polar modes that screen most lie between 9 and 62 meV. One mean stands for them only roughly. Of all this, only ε∞ counts as a value.", "Electrons, at Γ: the conductivity mass is 0.47, and α uses ⟨√m⟩² = 0.47. Summed over the polar modes, α is 3.31, and with a mean phonon of 30 meV the length √(ħ/2mω) is 16.4 Å. The polaron is bound by 105 meV, and its mass is 0.95. None of these numbers for the electrons counts as a value, since the crystal would distort.", "Holes, at Γ: the conductivity mass is 3.4, and α uses ⟨√m⟩² = 3.3, over 2 bands. Summed over the polar modes, α is 8.78, and with a mean phonon of 30 meV the length √(ħ/2mω) is 6.2 Å. The polaron is bound by 337 meV, and its mass is 270. The bands' mixing, which is left out, would make the polaron heavier. By direction and band, the masses run from about 1.5 to 6.4 or more, so one mass stands for them only roughly. The polaron's binding and mass are unsure, since so strongly coupled a carrier may well trap itself and hop, which a large polaron's model doesn't describe. None of these numbers for the holes counts as a value, since the crystal would distort.", "With so narrow a calculated gap, ε∞ and a light band's mass can be far off, and the polarons' values with them."]}, "run_times": {"this_property": ["r²SCAN DFPT Γ-point phonons, permittivity and Born charges with their ground state (22 atoms, 5×5×5 k-mesh, further k-points of its own for the field's response): 3.4 min on 16 vCPUs (Intel Xeon).", "r²SCAN single point with band energies (22 atoms, 36 k-points, bands at 49 k-points): 15 s on 16 vCPUs (Intel Xeon).", "Together these used 59 vCPU-minutes."]}}